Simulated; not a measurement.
{"material": "amorphous SiO₂/largely crystalline HfO₂ with an oxide layer of Ho", "family": "dipole layers between amorphous silica and largely crystalline hafnia", "design": {"dopant": "Ho", "codopant": null, "share": 50}, "added_cations_1e14_per_cm2": {"Ho": 7.26}, "method": "Learned potentials made this structure. NEP89 quenched the two films, and PET-MAD relaxed them, and then, with every mass set to 25 u, melted the middle of the stack at 5000 K, held it at 3200 K for 4.5 ps, cooled it to 1400 K in 9 ps and then to 100 K, and relaxed it. r²SCAN in our DFT code at 500 eV (PAW, Γ point, dipole correction) then relaxed it for up to 12 steps, towards 0.12 eV/Å. Atoms tagged 0 stayed where the potentials put them, and those tagged 2 moved as one body. The undoped stacks' and crystalline oxides' values were calculated beforehand in our DFT code, with the same PAW files. A threshold shift is the vacuum step of a blank, which is the same stack with a layer of HfO₂, less this stack's. The learned potential is poor for open 4f shells, so it melted Y in place of Ho, and only the DFT relaxation tells the two apart. There Ho is trivalent, with its 4f electrons held in the core, so their levels are left out of the gap.", "check_against_measurements": "This method missed its check: for six elements, differences between mean shifts were 0.32 V off, where 0.25 was allowed and predicting no change gives 0.44. That supports a large change's direction, and not its size. The other quantities are unchecked. No measured shift was compared for Ho.", "limits": "There is no silicon channel, gate metal or fixed charge, and the layer was put at the interface by hand. The potentials have no explicit long-range electrostatics. PET-MAD's energies favour large dipoles more than r²SCAN's do, so it probably exaggerates differences between layers. The slab's free faces can set its gap. The melt's height is fixed by an assumed volume for each oxide, which the added thickness mostly repeats.", "note": "This is one small glass. Its step scatters from glass to glass by 0.6 to 1.2 V, depending on the layer, so only the mean of many is a prediction. A state's shares are as our DFT code divides it among the atoms, and another division would give other shares.", "caution": "Some of these results are doubtful; see the notes after them.", "zero_of_the_shifts": "The blank only adds HfO₂ to HfO₂, which should shift nothing, yet its vacuum step lies 0.26 ± 0.05 V from that of the stack with no layer, for an unknown cause. So the zero of these shifts is unsure by about that much, and those from the blank were mostly more negative than the measured ones.", "threshold_shift_of_all_cells_V": {"mean": -0.288, "standard_error": 0.065, "cells": 128, "mean_from_the_stack_with_no_layer": -0.023}, "r2SCAN": {"vacuum_step_hafnia_less_silica_eV": -1.647, "slab_gap_eV": 3.513, "highest_filled_state_shares": {"O": 0.96, "Si": 0.04, "Hf": 0.0, "Ho": 0.0}, "lowest_empty_state_shares": {"O": 0.39, "Si": 0.0, "Hf": 0.61, "Ho": 0.0}, "threshold_shift_V": -0.739, "largest_force_left_eV_per_angstrom": 0.097, "dopants": {"Ho": {"effective_coordination_number": 5.25, "oxygen_bond_angstrom": 2.246, "share_of_its_oxygens_on_Si": 0.42, "share_of_its_oxygens_on_Hf": 0.58}}, "Si_O_Si_bridges": 44, "oxygens_on_one_Si": 9, "O_O_bonds": 0}, "structure_from_the_learned_potentials": {"cell_angstrom": [10.5, 10.5, 29.0], "elements": "O Si Si Si O O O Si O O O Si Si O Si O Si Si Si O Si O O Si O O O Si Si O O O O O Si O O Si O O Si O O O O Si O O Si O O O O Si O Si O O O Si Si O O Si O O O O O O O O Hf O O Hf O O O O Hf O O Hf Hf O Hf O O O Hf O Hf O O O O O Hf O Hf O O O Hf O O Hf O O Hf Hf O O Hf O O O O Hf Hf O O O O Hf O Hf O O Hf O O O Hf O O O Hf O Hf O O Hf O O Ho O O O O Ho O Ho Ho O O O Ho Ho O Ho Ho O", "tags": "11100011111001000110111001011001110001011000001100101011000001110010000121212211121221122211111221212111221211112122221122111122221211222222112111111111111111111111", "positions_angstrom": [[3.798, 0.177, 13.625], [4.55, 3.794, 11.374], [6.363, 7.4, 9.1], [1.159, 3.825, 5.887], [6.919, 7.622, 5.903], [6.469, 1.469, 6.124], [10.21, 4.282, 9.918], [9.958, 4.49, 11.512], [1.24, 9.378, 13.526], [7.752, 1.204, 11.511], [8.377, 9.408, 10.448], [8.874, 3.632, 6.213], [10.361, 4.846, 8.388], [2.106, 1.613, 12.118], [3.841, 4.795, 5.691], [1.033, 4.197, 7.474], [7.846, 0.888, 6.802], [7.844, 0.465, 9.997], [4.775, 9.908, 9.777], [4.77, 3.497, 5.292], [6.998, 5.698, 11.648], [9.548, 1.125, 9.742], [4.548, 7.618, 14.655], [8.081, 8.376, 6.787], [1.217, 0.791, 8.124], [9.169, 9.959, 12.771], [1.856, 8.238, 7.305], [0.822, 7.882, 13.164], [0.217, 0.123, 9.267], [8.982, 2.022, 6.506], [10.392, 9.069, 8.757], [6.045, 4.378, 11.592], [5.264, 8.322, 9.944], [2.109, 5.159, 14.45], [2.26, 1.358, 7.021], [3.602, 4.779, 7.29], [3.718, 9.927, 8.514], [7.67, 0.299, 12.884], [2.317, 4.683, 5.099], [9.89, 3.292, 12.588], [3.562, 1.008, 12.23], [7.567, 8.204, 8.346], [1.594, 2.268, 5.872], [10.159, 4.002, 5.261], [4.715, 6.122, 5.369], [6.066, 3.047, 6.175], [3.487, 4.78, 12.142], [6.089, 0.266, 9.915], [0.318, 7.854, 7.78], [0.245, 6.421, 8.554], [0.528, 10.101, 10.862], [8.157, 9.908, 6.246], [4.568, 2.268, 11.914], [4.162, 3.597, 8.233], [0.774, 5.247, 12.178], [2.252, 5.503, 12.876], [7.372, 3.883, 5.651], [3.384, 2.216, 7.834], [7.768, 0.681, 8.387], [3.17, 9.232, 7.138], [5.41, 7.195, 6.379], [4.107, 3.882, 9.806], [6.94, 6.384, 10.181], [9.684, 9.22, 11.379], [5.585, 6.609, 7.894], [2.811, 0.039, 6.245], [3.883, 10.229, 11.141], [9.612, 7.793, 6.66], [8.996, 4.578, 7.535], [4.389, 8.449, 6.447], [5.712, 3.369, 7.747], [2.306, 7.157, 12.745], [4.221, 0.034, 23.473], [10.312, 7.817, 11.842], [5.694, 0.036, 22.088], [0.54, 1.664, 18.654], [2.929, 8.792, 23.845], [8.214, 7.034, 21.893], [10.163, 9.284, 16.491], [7.47, 8.77, 20.005], [0.637, 5.353, 18.485], [8.217, 3.535, 21.894], [10.129, 10.222, 18.991], [4.222, 3.535, 23.475], [6.806, 5.288, 22.379], [7.069, 8.161, 15.995], [6.386, 6.621, 14.938], [5.689, 7.036, 22.085], [0.122, 1.784, 23.896], [0.122, 8.786, 23.898], [3.309, 0.001, 19.699], [4.35, 5.269, 19.809], [8.234, 3.52, 19.802], [4.464, 8.803, 19.892], [1.846, 5.314, 20.267], [2.968, 0.036, 21.887], [5.369, 8.784, 23.901], [1.888, 8.79, 20.034], [9.474, 3.535, 23.476], [9.766, 2.216, 17.292], [1.555, 5.289, 22.374], [9.946, 7.382, 18.561], [1.96, 0.244, 18.062], [6.985, 1.775, 20.238], [1.559, 1.787, 22.372], [0.438, 7.038, 22.083], [10.498, 5.444, 16.616], [6.809, 1.785, 22.381], [7.982, 1.151, 14.205], [7.014, 3.512, 18.212], [5.675, 5.193, 18.194], [8.354, 6.851, 19.75], [5.694, 3.536, 22.088], [7.336, 0.344, 18.043], [1.558, 8.788, 22.371], [0.443, 0.037, 22.082], [0.12, 5.286, 23.898], [5.367, 5.286, 23.901], [7.257, 6.66, 18.132], [3.14, 3.533, 19.758], [9.471, 7.036, 23.475], [8.22, 0.029, 21.895], [4.349, 1.777, 20.051], [4.553, 7.041, 17.986], [5.338, 5.432, 16.168], [8.392, 0.175, 19.76], [2.966, 3.538, 21.891], [9.476, 0.033, 23.474], [8.18, 5.288, 23.849], [8.182, 1.788, 23.85], [0.971, 8.841, 18.035], [2.926, 5.291, 23.844], [8.212, 5.77, 14.992], [4.681, 0.16, 18.05], [6.807, 8.786, 22.378], [2.962, 7.045, 21.889], [0.441, 3.538, 22.083], [2.93, 1.788, 23.844], [4.218, 7.037, 23.474], [5.37, 1.785, 23.901], [3.331, 7.083, 19.743], [0.479, 1.21, 14.869], [8.18, 8.785, 23.851], [5.709, 1.82, 18.564], [8.584, 5.328, 11.832], [0.075, 7.084, 14.36], [3.207, 6.666, 16.061], [1.577, 3.531, 18.38], [6.482, 9.741, 12.93], [6.389, 6.676, 12.808], [1.99, 6.837, 18.168], [10.218, 4.883, 14.531], [4.466, 3.408, 18.105], [0.129, 1.249, 12.713], [4.737, 8.65, 12.775], [2.296, 8.621, 16.431], [9.53, 1.979, 20.008], [7.04, 5.255, 20.268], [2.142, 10.37, 15.172], [5.981, 8.801, 18.075], [1.864, 1.764, 20.28], [9.146, 7.33, 16.305], [9.114, 0.687, 15.987], [9.527, 5.054, 19.642]]}, "structure_after_r2SCAN": {"cell_angstrom": [10.5, 10.5, 29.0], "elements": "O Si Si Si O O O Si O O O Si Si O Si O Si Si Si O Si O O Si O O O Si Si O O O O O Si O O Si O O Si O O O O Si O O Si O O O O Si O Si O O O Si Si O O Si O O O O O O O O Hf O O Hf O O O O Hf O O Hf Hf O Hf O O O Hf O Hf O O O O O Hf O Hf O O O Hf O O Hf O O Hf Hf O O Hf O O O O Hf Hf O O O O Hf O Hf O O Hf O O O Hf O O O Hf O Hf O O Hf O O Ho O O O O Ho O Ho Ho O O O Ho Ho O Ho Ho O", "tags": "11100011111001000110111001011001110001011000001100101011000001110010000121212211121221122211111221212111221211112122221122111122221211222222112111111111111111111111", "positions_angstrom": [[3.986, 0.095, 13.578], [4.706, 3.735, 11.33], [6.393, 7.368, 9.08], [1.159, 3.825, 5.887], [6.919, 7.622, 5.903], [6.469, 1.469, 6.124], [10.321, 4.153, 9.847], [10.107, 4.378, 11.422], [1.373, 9.373, 13.421], [7.786, 1.182, 11.51], [8.43, 9.393, 10.45], [8.874, 3.632, 6.213], [10.361, 4.846, 8.388], [2.249, 1.592, 12.202], [3.841, 4.795, 5.691], [1.033, 4.197, 7.474], [7.846, 0.888, 6.802], [7.878, 0.445, 9.995], [4.808, 9.878, 9.749], [4.77, 3.497, 5.292], [7.167, 5.596, 11.482], [9.553, 1.117, 9.72], [4.81, 7.516, 14.429], [8.081, 8.376, 6.787], [1.217, 0.791, 8.124], [9.283, 9.949, 12.742], [1.856, 8.238, 7.305], [0.983, 7.868, 13.047], [0.225, 0.127, 9.246], [8.982, 2.022, 6.506], [10.392, 9.069, 8.757], [6.227, 4.268, 11.476], [5.311, 8.285, 9.965], [2.287, 5.096, 14.298], [2.26, 1.358, 7.021], [3.602, 4.779, 7.29], [3.718, 9.927, 8.514], [7.779, 0.274, 12.875], [2.317, 4.683, 5.099], [10.059, 3.195, 12.514], [3.7, 0.964, 12.223], [7.567, 8.204, 8.346], [1.594, 2.268, 5.872], [10.159, 4.002, 5.261], [4.715, 6.122, 5.369], [6.066, 3.047, 6.175], [3.714, 4.786, 12.095], [6.124, 0.221, 9.918], [0.318, 7.854, 7.78], [0.245, 6.421, 8.554], [0.59, 10.141, 10.829], [8.157, 9.908, 6.246], [4.704, 2.219, 11.896], [4.162, 3.597, 8.233], [0.952, 5.148, 12.03], [2.414, 5.47, 12.735], [7.372, 3.883, 5.651], [3.384, 2.216, 7.834], [7.768, 0.681, 8.387], [3.17, 9.232, 7.138], [5.41, 7.195, 6.379], [4.15, 3.836, 9.808], [7.054, 6.283, 10.033], [9.768, 9.217, 11.336], [5.585, 6.609, 7.894], [2.811, 0.039, 6.245], [3.929, 10.204, 11.111], [9.612, 7.793, 6.66], [8.996, 4.578, 7.535], [4.389, 8.449, 6.447], [5.712, 3.369, 7.747], [2.444, 7.124, 12.602], [4.656, -0.23, 23.017], [10.441, 7.82, 11.751], [6.128, -0.228, 21.632], [0.891, 1.444, 18.364], [3.363, 8.528, 23.389], [8.648, 6.77, 21.438], [10.383, 9.132, 16.198], [7.843, 8.514, 19.582], [0.986, 5.108, 18.099], [8.651, 3.271, 21.439], [10.502, 10.018, 18.596], [4.656, 3.271, 23.02], [7.24, 5.024, 21.924], [7.358, 8.045, 15.692], [6.642, 6.508, 14.651], [6.123, 6.772, 21.63], [0.557, 1.52, 23.44], [0.556, 8.522, 23.442], [3.695, -0.24, 19.24], [4.747, 5.03, 19.368], [8.734, 3.163, 19.223], [4.84, 8.583, 19.489], [2.267, 5.06, 19.826], [3.402, -0.228, 21.431], [5.804, 8.52, 23.445], [2.274, 8.567, 19.58], [9.908, 3.271, 23.02], [9.749, 2.184, 17.435], [1.989, 5.025, 21.918], [10.313, 7.156, 18.207], [2.279, 0.054, 17.59], [7.404, 1.531, 19.755], [1.993, 1.523, 21.917], [0.872, 6.774, 21.627], [10.632, 5.19, 16.349], [7.243, 1.521, 21.925], [8.111, 1.097, 14.216], [7.319, 3.266, 17.746], [6.061, 4.938, 17.771], [8.712, 6.546, 19.334], [6.128, 3.272, 21.633], [7.69, 0.07, 17.628], [1.992, 8.524, 21.915], [0.877, -0.227, 21.626], [0.554, 5.022, 23.442], [5.801, 5.022, 23.446], [7.641, 6.423, 17.684], [3.535, 3.306, 19.302], [9.906, 6.772, 23.02], [8.654, -0.235, 21.439], [4.755, 1.537, 19.613], [4.919, 6.847, 17.594], [5.614, 5.227, 15.786], [8.764, -0.081, 19.367], [3.4, 3.274, 21.436], [9.91, -0.231, 23.019], [8.614, 5.024, 23.393], [8.617, 1.524, 23.394], [1.273, 8.603, 17.646], [3.36, 5.027, 23.389], [8.444, 5.648, 14.688], [5.029, -0.087, 17.614], [7.241, 8.522, 21.923], [3.396, 6.781, 21.434], [0.875, 3.274, 21.627], [3.364, 1.524, 23.388], [4.653, 6.773, 23.018], [5.804, 1.521, 23.446], [3.719, 6.846, 19.3], [0.643, 1.185, 14.902], [8.614, 8.521, 23.396], [6.064, 1.589, 18.109], [8.746, 5.234, 11.689], [0.268, 6.985, 14.195], [3.513, 6.486, 15.749], [1.914, 3.277, 17.965], [6.625, 9.686, 12.917], [6.58, 6.63, 12.584], [2.342, 6.582, 17.749], [10.402, 4.772, 14.302], [4.792, 3.162, 17.659], [0.298, 1.162, 12.751], [4.918, 8.607, 12.627], [2.526, 8.41, 16.043], [9.991, 1.642, 19.85], [7.45, 4.946, 19.786], [2.356, 10.321, 15.084], [6.349, 8.581, 17.688], [2.286, 1.5, 19.832], [9.378, 7.177, 16.029], [9.286, 0.561, 15.91], [9.933, 4.803, 19.299]]}, "notes_on_the_results": {"known_limit": "Where our DFT code holds a lanthanide's 4f shell in the core, it uses pslibrary's PAW files with an added f projector. That projector was set by agreement with VASP, so a repeat in VASP isn't wholly independent. "}, "run_times": ["melt and quench of 2 cells with the learned potential PET-MAD, 64 runs (164 atoms): 2,412 to 5,199 s each on 4 vCPUs (AMD EPYC, Intel Xeon).", "r²SCAN relaxation in our DFT code, 128 runs (164 atoms): 117 to 1,041 s each on 16 vCPUs (AMD EPYC, Intel Xeon).", "HSE06 single point in our DFT code, 4 runs (164 atoms): 493 to 879 s each on 16 vCPUs (AMD EPYC, Intel Xeon)."]}